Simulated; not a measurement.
{"formula": "RbMgNiCl6", "space_group": "C2", "property": "effective masses", "method": {"name": "r²SCAN+U+rVV10 without spin–orbit coupling or phonons, as the bare bands' conductivity masses, averaged over each edge's carriers at 300 K", "program": "The DFT code and BoltzTraP2 26.3.1"}, "notes": ["A carrier's mass is the harmonic mean over directions.", "The distance to the next band is the least at one k-point, among the states within 0.1 eV of the edge.", "The moments are held in their order, which a real crystal may have lost at 300 K. Another order, even of nearly the same energy, can halve or double a heavy mass.", "Values are capped at 50 mₑ. A heavier mass is only rough, and the interpolation's noise can make it far too light.", "These masses can depend strongly on the U, and with the same U two codes differed by a quarter in one of our tests. Real carriers in such a crystal may hop as small polarons, which are left out.", "The remaining notes are on the crystal's structure and ground state.", "In our tests on five chlorides and bromides, the gap in r²SCAN with a U was up to 1.5 eV too narrow.", "r²SCAN+U+rVV10 can choose the wrong magnetic order, or give one to a crystal that really has none."], "caution": "Some of these results are doubtful; see the notes after them.", "values": {"electron_mass_mₑ": 6.1, "electron_masses_by_direction_mₑ": {"along b": 2.1, "at 13° from the normal to the bc plane": "over 50", "at 13° from c": "over 50"}, "electron_density_of_states_mass_mₑ": 11, "effective_density_of_conduction_states_at_300_K_per_cm3": 9.8e+20, "distance_to_the_next_conduction_band_of_its_spin_eV": 1.78, "hole_mass_mₑ": 17, "hole_masses_by_direction_mₑ": {"at 4° from a": 6.8, "at 4° from the normal to the ab plane": "over 50", "along b": "over 50"}, "hole_density_of_states_mass_mₑ": 14, "effective_density_of_valence_states_at_300_K_per_cm3": 1.3e+21, "distance_to_the_next_valence_band_of_its_spin_eV": 0.15}, "structure": {"cell": {"a": 6.411, "b": 10.413, "c": 7.311, "beta": 92.71}, "sites": [["Rb", "2a", 0, 0, 0], ["Mg", "2b", 0, 0.6713, 0.5], ["Ni", "2b", 0, 0.3256, 0.5], ["Cl", "4c", 0.1371, 0.4821, 0.6805], ["Cl", "4c", 0.1727, 0.1778, 0.6763], ["Cl", "4c", 0.2002, 0.8118, 0.7036]], "relaxed_in": "r²SCAN+U+rVV10 (U = 2.4 eV on Ni)", "starting_structure": "a calculated one from the Alexandria database"}, "ground_state": {"method": "r²SCAN+U+rVV10", "program": "dft", "energy_above_hull_meV_per_atom": 111, "magnetic_order": "antiferromagnetic"}, "notes_on_the_results": {"notes": ["Electrons: 2.06 mₑ along b, 290 at 13° from the normal to the bc plane and 970 at 13° from c, with a harmonic mean of 6.11. Their density-of-states mass, with all bands and valleys, is 11.5 mₑ. At the edge's own wavevector, the next band of its spin lies 1.86 eV higher. Among the states within 0.1 eV of the edge, that vertical distance falls to about 1.78 eV.", "Holes: 6.82 mₑ at 4° from a, 52 at 4° from the normal to the ab plane and 90 along b, with a harmonic mean of 16.9. Their density-of-states mass, with all bands and valleys, is 13.6 mₑ. At the edge's own wavevector, the next band of its spin lies 0.23 eV lower. Among the states within 0.1 eV of the edge, that vertical distance falls to about 0.15 eV.", "The gap of these bands, 0.49 eV, is well under HSE06's, 1.48, but HSE06 can overstate the gaps of such compounds, so either may be the nearer.", "The real crystal may be a metal, without these band edges.", "The magnetic cell is twice as large as the crystal's primitive cell. That folds the bands, so the next band can be the same one, brought from another wavevector."], "on_the_method": {"known_error": "We have no test on magnets or on bands as narrow as its electrons' and holes', whose masses depend strongly on the functional and the U, and whose real carriers often hop as small polarons."}}, "run_times": {"this_property": ["r²SCAN+U+rVV10 single point with band energies, 5 runs (18 atoms, 96 k-points, spin-polarised): from 20 s (bands at 39 k-points) to 3.9 min (bands at 320 k-points) on 16 vCPUs, summing to 9.5 min.", "BoltzTraP2, band interpolation and Boltzmann transport (18 atoms, 16 bands, 257 irreducible k-points): 6 s on 4 vCPUs (AMD EPYC).", "Together these used 2.5 vCPU-hours."]}}